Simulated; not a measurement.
{"step": "HI* + O* → OH* + I*", "face": "IrSi(011)", "about": "Part of a network of reactions for the thermal atomic layer deposition of IrSi on itself. The slab was cut from the crystal at rev-vdW-DF2's lattice (a = 5.556, b = 3.295, c = 6.265 Å), and is 7.4 Å thick, with its lowest 50% of atoms held and Si outermost. In rev-vdW-DF2 it had the lowest surface energy, by only 1 to 3%, of 38 endings of 9 low-index faces that aren't polar, each in its smallest cell, at chemical potentials midway between those of the film's equilibria with its two neighbouring solids. In rev-vdW-DF2's tests of this slab with Cl, CO and an adatom, a finer k-mesh than the energies' moved an energy of adsorption by up to 0.03 eV (1.6%), and more held layers by 0.07 eV (4.1%), where the percentages are of those energies' mean size.", "method": "Plane-wave PAW DFT in our DFT code. rev-vdW-DF2 made the structures and vibrations, from starts that learned potentials proposed, and r²SCAN+rVV10, optB88-vdW and RPBE are single points on those structures. optB88-vdW is close kin to rev-vdW-DF2, so their agreement shows little, and RPBE has no dispersion, so it binds large fragments too weakly. A star marks what is adsorbed. Each fragment is alone in its cell on a clean face, where a film that grows is crowded and rough. Energies are electronic, with no zero-point energy unless they say so. The slab is Ir48Si48, with its lowest 48 atoms held, in a cell of 1.57 nm² by 25 Å, with a dipole correction. Its k-mesh is 2×2 shifted for structures and 2×2 shifted for energies, which are extrapolated from a Gaussian smearing of 0.2 eV. Each energy had a search for lower electronic states. rev-vdW-DF2's also tested for a magnet, and the other methods have spin only where it found one. Wavenumbers are with the slab held still, so by the reduced mass the stretch of a bond to one of its atoms is too low, by up to about half where that atom is much the lighter. Reactants and products are each at their lowest found, and apart, from runs that aren't among those timed here. Atoms count as bonded within 1.22 times the sum of their covalent radii plus 0.1 Å, and hollows of different stacking aren't told apart.", "search": "The learned potential PET-MAD began 36 scans and 80 guesses with the bonds half made, and refined the lowest, which it also tried at 24 other places. Another learned potential climbed from 32 copies of the lowest tops. DFT tried 4 of the lowest paths, and a lower one may exist. Moves between sites and conformers are taken to be faster than the step. One calculator jumped between all these structures, which is the likely cause of any warning on its trajectory's energy.", "known_errors": ["Against 15 barriers of small molecules on Ru, Rh, Ir and NiAl, derived from measurements (three are those of functionals that match molecular beams, one of them RPBE), the mean absolute error was 0.41 eV (46% of the mean size) in rev-vdW-DF2, 0.50 (55%) in r²SCAN+rVV10, 0.35 (39%) in optB88-vdW and 0.16 (18%) in RPBE. On average rev-vdW-DF2 put the 7 from the gas 0.56 eV (77%) too low, the 5 splittings on the surface 0.29 eV (31%) too low and the 3 recombinations 0.28 eV (22%) too high. In rev-vdW-DF2, 29 differences between them of over 0.2 eV (0.87 on average) were 58% off, and 86% had the right sign. So rev-vdW-DF2 missed our pass mark (0.2 eV and 25%, with differences under 50% off and 85% right in sign). RPBE met it. Trends between faces are barely tested. No measured case had a halogen, a precursor or a large ligand, or was on Mo or a silicide.", "A random 162 steps were searched again on PET-MAD alone, about three times as hard and from another seed. In rev-vdW-DF2 its top was over 0.1 eV lower (about 14% of a typical barrier) in 24, and that much higher in 11. Only 10 of the lower ones were converged saddles that lead to the products, and those were at most 0.5 eV lower.", "As a test of the program alone, VASP made r²SCAN+rVV10 single points on the same structures for 1099 steps of smaller fragments without spin. Its barriers differed from our DFT code's by a mean 0.004 eV (0.6% of their mean size), and by at most 0.03."], "outcome": "The top is a saddle that was converged on DFT's forces, with a negative curvature along its mode. DFT relaxations from its two sides gave the structures before and after it. Those could stop at 0.05 eV/Å, so either may be a shelf and no true minimum.", "top_above_the_reactants_eV": {"rev-vdW-DF2": 0.09, "r²SCAN+rVV10": 0.02, "optB88-vdW": 0.14, "RPBE": 0.13, "range": "0.12 eV, of values near zero (0.12 eV without RPBE)"}, "reaction_energy_eV": {"rev-vdW-DF2": -2.43, "r²SCAN+rVV10": -2.68, "optB88-vdW": -2.41, "RPBE": -2.66, "range": "0.27 eV, 11% of their mean size (0.27 eV without RPBE)", "signs": "agree"}, "rates": {"about": "By transition-state theory, at kT/h over the highest in free energy of the top and the two sides, with no tunnelling, diffusion or count of equivalent paths. Where two fragments meet, a constant is per site, and is to be multiplied by both coverages. The adsorbate's atoms vibrate harmonically on a rigid slab, with imaginary modes and those under 50 cm⁻¹ raised to that, which understates the entropy of what is loosely bound.", "°C": [200, 300, 400], "forward": {"rev-vdW-DF2_zero_point_change_to_the_top_eV": -0.01, "rev-vdW-DF2_prefactor_over_the_top_at_300_°C_per_s": "5.7e+12", "log10_rate_constant_per_s": {"rev-vdW-DF2": [11.8, 12.0, 12.1], "r²SCAN+rVV10": [12.6, 12.6, 12.7], "optB88-vdW": [11.3, 11.5, 11.7], "RPBE": [11.4, 11.7, 11.8], "range": [1.3, 1.1, 1.0], "range_without_RPBE": [1.3, 1.1, 1.0]}}, "backward": {"rev-vdW-DF2_zero_point_change_to_the_top_eV": -0.13, "rev-vdW-DF2_prefactor_over_the_top_at_300_°C_per_s": "9.1e+12", "log10_rate_constant_per_s": {"rev-vdW-DF2": [-12.5, -8.0, -4.9], "r²SCAN+rVV10": [-14.4, -9.6, -6.2], "optB88-vdW": [-12.9, -8.4, -5.2], "RPBE": [-15.4, -10.4, -6.9], "range": [2.9, 2.4, 2.0], "range_without_RPBE": [1.9, 1.6, 1.3]}}}, "in_rev-vdW-DF2": {"apart": {"HI*": "I to 1 Ir", "O*": "O to 1 Ir and 1 Si", "I*": "I to 1 Si", "OH*": "O to 1 Si"}, "along_the_path": {"before": {"eV_against_the_top_on_the_structures_mesh": -0.18, "parting_I1–H2_Å": 1.65, "forming_H2–O3_Å": 4.5, "bonded": "I to 1 Ir; O to 1 Ir and 1 Si"}, "top": {"eV_against_the_top_on_the_structures_mesh": 0.0, "parting_I1–H2_Å": 1.64, "forming_H2–O3_Å": 3.63, "bonded": "I to 1 Ir; O to 1 Ir and 1 Si"}, "after": {"eV_against_the_top_on_the_structures_mesh": -2.54, "parting_I1–H2_Å": 5.51, "forming_H2–O3_Å": 0.97, "bonded": "I to 1 Si; O to 1 Si"}}, "at_the_top": {"bonds_to_the_slab_Å": {"I1–Ir(s)": [3.06], "O3–Si(s)": [1.63], "O3–Ir(s)": [2.15]}, "own_bonds_Å": {"I1–H2": 1.64}, "bader_charge_e": -1.16, "bader_charges_e": {"I1": 0.18, "H2": -0.06, "O3": -1.28}, "work_function_eV": {"clean": 4.95, "with_it": 4.86}, "d_band_centre_of_the_bonded_atoms_when_clean_eV": -2.14, "largest_move_of_a_slab_atom_Å": 0.18, "wavenumbers_cm-1": "119i 27 39 50 205 251 337 712 2104", "structure_Å": "I1 0.00 0.00 2.40; H2 -1.21 -0.69 3.29; O3 0.35 -3.11 1.08; Ir(s) -0.77 0.50 -0.52; Ir(s) -0.50 -4.00 -0.68; Si(s) 1.62 -2.82 0.11"}}, "run_times": ["a search for a fragment's poses with the learned potential PET-MAD (98 atoms): 274 s on 16 vCPUs (Intel Xeon).", "a search for a step's saddles with the learned potential PET-MAD (99 atoms): 4,050 s on 16 vCPUs (Intel Xeon).", "rev-vdW-DF2 search for a saddle and its ends in our DFT code, with the learned potential PET-MAD choosing the steps, 2 runs (99 atoms): 1,192 to 2,063 s each on 16 vCPUs (AMD EPYC).", "rev-vdW-DF2 relaxation of a slab in our DFT code (96 atoms): 55 s on 16 vCPUs (AMD EPYC).", "rev-vdW-DF2 single point on a slab in our DFT code, with a search for lower electronic states, 3 runs (96 to 99 atoms): 29 to 302 s each on 16 vCPUs (AMD EPYC).", "r²SCAN+rVV10 single point on a slab in our DFT code, with a search for lower electronic states, 2 runs (96 to 99 atoms): 116 to 150 s each on 16 vCPUs (AMD EPYC).", "optB88-vdW single point on a slab in our DFT code, with a search for lower electronic states, 2 runs (96 to 99 atoms): 31 to 132 s each on 16 vCPUs (AMD EPYC, Intel Xeon).", "RPBE single point on a slab in our DFT code, with a search for lower electronic states, 2 runs (96 to 99 atoms): 21 to 35 s each on 16 vCPUs (AMD EPYC).", "searches for saddles and their ends with a learned potential, and not DFT (99 atoms): 38 s on one shared H100.", "rev-vdW-DF2 force constants of an adsorbate by finite differences in our DFT code (99 atoms): 489 s on 16 vCPUs (Intel Xeon)."]}